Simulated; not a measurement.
{"formula": "HgP2", "space_group": "R3m", "property": "band gap", "method": {"name": "HSE06, without phonons or spin–orbit coupling, but for the values that name the coupling", "program": "dft"}, "notes": ["HSE06's band edges were sought on its k-mesh, at points where the ground state's bands lie at or near their edges, and where its own levels pointed to a narrower gap. So a place that symmetry doesn't fix is usually taken from those bands, and is only rough.", "The change that spin–orbit coupling makes to the gap is from HSE06 made self-consistent with it.", "In our tests on 16 gaps under 4 eV, HSE06 with the coupling was 0.2 eV narrower than measured on average, and it can be 1 eV narrower in an ionic crystal.", "Coordinates of k are in the reciprocal axes of the conventional cell."], "caution": "The crystal's structure or ground state is in some doubt; see the notes after the results.", "values": {"band_gap_eV": 0.74, "gap_type": "indirect", "valence_top_at": "near k = (0.37, 0.25, 0.5)", "conduction_bottom_at": "zone-boundary point k = (0, 0.5, 1)", "least_direct_gap_eV": 1.05, "least_direct_gap_at": "zone-boundary point k = (0, 0.5, 1)", "band_gap_with_spin_orbit_eV": 0.67, "least_direct_gap_with_spin_orbit_eV": 0.96}, "structure": {"cell": {"a": 3.263, "c": 22.164}, "sites": [["Hg", "3a", 0, 0, 0], ["P", "3a", 0, 0, 0.1975], ["P", "3a", 0, 0, 0.4753]], "relaxed_in": "r²SCAN+rVV10", "starting_structure": "a calculated one from the Alexandria database"}, "ground_state": {"method": "r²SCAN+rVV10", "program": "dft", "energy_above_hull_meV_per_atom": 41, "band_gap_eV": 0.71, "band_gap_with_spin_orbit_eV": 0.65, "magnetic_order": "none"}, "notes_on_the_results": {"notes": ["The remaining notes are on the crystal's structure and ground state.", "Another structure of this formula, one built by analogy with a form of CdP₂, in space group Pna2_1, lies 37 meV per atom below the crystal."], "on_the_method": {"known_error": "In our tests on 27 semiconductors to which it gave under 1 eV, HSE06 missed the measured gap by 0.2 eV on average."}}, "run_times": {"this_property": ["HSE06 single point with band energies, 2 runs (3 atoms): 7 s (50 k-points, bands at 3 k-points) and 17 s (256 k-points, bands at 8 k-points) on 16 vCPUs (AMD EPYC).", "HSE06+SOC single point with band energies (3 atoms, 50 k-points, bands at 3 k-points): 25 s on 16 vCPUs (AMD EPYC).", "Together these used 13 vCPU-minutes."]}}